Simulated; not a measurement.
{"formula": "Ti2NbAlC", "space_group": "P4/mmm", "property": "optical response and colour of a metal", "method": {"name": "r²SCAN", "program": "dft", "known_error": "In our tests on 21 metals, its reflectance near 633 nm missed the measured one by 4 percentage points in the median, but by 19 to 28 in copper, TiN and AuAl₂, and in an earlier test by 38 in VN."}, "notes": ["The spectrum is that of independent particles, without local fields or spin–orbit coupling. The free electrons' damping isn't calculated, but taken as 0.1 eV. The transitions between bands are smeared by 0.1 eV, and their lifetimes, which would smooth peaks and dips, are left out.", "A reflectance is a flat surface's at normal incidence, and the colour is that of its mirror reflection in daylight. They and ε are means over polarisations. The film is free-standing and has that mean ε, and the sunlight is AM1.5G. The sphere is far smaller than the wavelength, and a value for a range is a mean over photon energy. The dip is the lowest clear local minimum from 390 to 750 nm, and its place is only rough.", "The lowest plasmon is taken as the first energy at which ε₁ rises through zero with an ε₂ under 2, or under 5 if that zero is sharp. The strongest peak of energy loss can lie far higher. Over 8 eV ε₁ often grazes zero, so the plasmon can be many eV wide, and another zero could have counted. Its energy hasn't been tested against measurement."], "structure": {"cell": {"a": 4.105, "c": 4.404}, "sites": [["Ti", "2e", 0, 0.5, 0.5], ["Nb", "1a", 0, 0, 0], ["Al", "1c", 0.5, 0.5, 0], ["C", "1b", 0, 0, 0.5]], "relaxed_in": "r²SCAN", "starting_structure": "a calculated one from the Alexandria database"}, "values": {"unscreened_plasma_energy_of_free_electrons_eV": 2.18, "least_unscreened_plasma_energy_over_polarisations_eV": 2.11, "polarisation_of_plasmon_and_onset": "none, as they are those of the mean ε", "lowest_plasmon_eV": 17.6, "interband_onset_eV": null, "reflectance_percent": {"450 nm": 55, "550 nm": 50, "633 nm": 44, "650 nm": 43}, "permittivity_at_633_nm": {"ε1": 12, "ε2": 15}, "dip_in_reflectance": {"wavelength_nm": 690, "reflectance_percent": 42}, "interband_ε2": {"0.5 eV": 69, "0.75 eV": 46, "1 eV": 30, "1.25 eV": 21, "1.5 eV": 17, "2 eV": 16, "3 eV": 21, "5 eV": 7.4}, "colour_CIELAB": {"L*": 75, "a*": -2, "b*": -5, "C*": 6}, "sunlight_absorbed_by_an_opaque_piece_percent": 48, "daylight_through_a_10_nm_film_percent": 21, "width_of_hyperbolic_range_eV": 0.0, "absorption_of_a_small_sphere_in_water_um2_per_um3": {"400 to 700 nm": 9.8, "700 to 1350 nm": 6.1}, "mean_interband_ε2_from_800_to_2500_nm": 35}, "ground_state": {"method": "r²SCAN", "program": "dft", "energy_above_hull_meV_per_atom": 109, "magnetic_order": "none"}, "notes_on_the_results": {"notes": ["The free electrons' plasma energy is 2.18 eV (2.1 across c and 2.3 along c). The mean ε₁ first rises through zero at 0.22 eV, but with an ε₂ of 88 that is too damped to count as a plasmon. The lowest zero that is sharp, or has little loss, is the plasmon at 17.60 eV.", "Up to 8 eV, the mean ε₂ of the transitions between bands has local peaks of 69 at 0.5 eV, 25 at 2.7 eV, 11 at 5.5 eV and 13 at 6.4 eV. It is already over 1 at 0.3 eV, the lowest energy that is looked at, so no onset is given. A clear window, in which it stays under 1 just above the plasmon, is looked for only where the plasmon lies under 5 eV.", "At 633 nm, depending on the polarisation, it reflects 47% across c and 39% along c, a contrast of 8 points.", "Between 0.5 and 5 eV, a small sphere of it in water absorbs with its most prominent peak at 4.44 eV, where its cross-section for each volume is 65 μm² per μm³ and ε is −2.3 + 6.3i for the polarisation that absorbs most. The sphere's plasmon needs ε₁ near −3.5 and a small ε₂.", "From 3.08 eV to 3.89 eV, ε₁ is negative for one polarisation and positive for another, and that is the widest of several such stretches. But to count as hyperbolic it has to be larger in size than ε₂ in both, and no such range is 0.05 eV wide. Within that stretch it comes nearest at 3.69 eV, where ε is −3.2 + 15i across c and 3.1 + 15i along c."]}, "run_times": {"this_property": ["r²SCAN single point with independent-particle optics (5 atoms, 768 k-points, 384-point k-mesh for the optics, 62 bands, k·p interpolation between the k-points): 30 s on 4 vCPUs (AMD EPYC)."]}}